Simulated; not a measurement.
{"formula": "LiPbInCl6", "space_group": "P-31c", "property": "refractive index and optical absorption", "method": {"name": "r²SCAN+rVV10 by independent particles, moved to HSE06's gap, without excitons, local fields, phonons or spin–orbit coupling", "program": "dft", "known_error": "In our tests on 54 crystals with direct gaps over 1.2 eV, it missed the refractive index measured below the gap by 3% on average, while Abbe numbers were about a quarter too high, and absorption near the edge was often only half the measured."}, "notes": ["If p, d or f levels of Pb form a band edge, spin–orbit coupling mixes them, which can brighten a weak or forbidden transition, though not one that parity forbids, and can shrink the spread between polarisations.", "The onsets share the error of HSE06's gap. In our tests on ten halides of Tl or Pb, HSE06 without spin–orbit coupling missed the measured gap by 0.3 eV on average, either way.", "In our tests on five halides of Tl or Pb, HSE06's gap with the coupling was 0.4 to 1.0 eV narrower than the measured one.", "Coordinates of k are in the reciprocal axes of the conventional cell.", "The remaining notes are on the crystal's structure and ground state.", "Without spin–orbit coupling, the gap in r²SCAN+rVV10 of a halide of Tl or Pb is typically about 10% too narrow.", "With spin–orbit coupling a gap in r²SCAN+rVV10 is usually too narrow, so it needn't be nearer the real one than the gap without."], "caution": "Some of these results are doubtful; see the notes after them.", "values": {"refractive_index_at_long_wavelengths": 1.92, "electronic_permittivity": 3.68, "refractive_index_at_589_nm": 1.97, "birefringence_at_long_wavelengths": 0.002, "birefringence_at_589_nm": 0.002, "abbe_number": 24, "onset_of_direct_absorption_at_1_per_μm_eV": 4.25, "onset_above_band_gap_eV": 0.14, "onset_of_direct_absorption_at_10_per_μm_eV": 4.41, "direct_absorption_at_589_nm_per_μm": 0, "efficiency_of_an_ideal_solar_cell_0.5_μm_thick_by_direct_absorption_percent": 0.0}, "structure": {"cell": {"a": 6.535, "c": 12.336}, "sites": [["Li", "2c", "1/3", "2/3", 0.25], ["Pb", "2b", 0, 0, 0], ["In", "2d", "2/3", "1/3", 0.25], ["Cl", "12i", 0.0016, 0.3643, 0.6337]], "relaxed_in": "r²SCAN+rVV10", "starting_structure": "a calculated one from the Alexandria database"}, "ground_state": {"method": "r²SCAN+rVV10", "program": "dft", "energy_above_hull_meV_per_atom": 20, "magnetic_order": "none"}, "notes_on_the_results": {"notes": ["Every transition is moved up by 0.61 eV, which makes the least direct gap 4.25 eV, as in HSE06. The band gap in HSE06 is 4.11 eV, and without phonons nothing is absorbed between the two.", "The transition across r²SCAN+rVV10's least direct gap, at a point near k = (0.36, 0.29, 0.33), is weak: its Kane energy 2|p|²/m is 0.60 eV, as a mean over polarisations (0.91 across c and 0.00 along c). The first transition at that point whose mean Kane energy is 1 eV or more lies 1.17 eV higher.", "Some polarisation reaches 1 per μm at 4.25 eV, and at 4.34 eV all of them do, a spread of 0.09 eV. By axis, it is first reached at 4.25 eV across c and 4.34 eV along c.", "Up to 11 eV, the mean ε₂, smoothed by 0.1 eV, has peaks of 1.5 at 4.6 eV, 5.2 at 5.8 eV, 5.3 at 6.9 eV and 3.8 at 9.7 eV.", "Spin–orbit coupling, which is left out, narrows the least direct gap by 0.45 eV, and may move the onsets by as much."]}, "run_times": {"this_property": ["HSE06 single point with band energies (18 atoms, 18 k-points, bands at 4 k-points): 35 s on 16 vCPUs (Intel Xeon).", "r²SCAN+rVV10 single point with independent-particle optics (18 atoms, 48 k-points, 155 bands, k·p interpolation between the k-points): 2.2 min on 4 vCPUs (Intel Xeon).", "r²SCAN+rVV10 single point with independent-particle optics (18 atoms, 48 k-points, 1 k-point for the optics, 42 empty bands): 62 s on 4 vCPUs (Intel Xeon).", "Together these used 22 vCPU-minutes."]}}